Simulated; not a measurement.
{"formula": "KRhBr4", "space_group": "C2/c", "property": "spin–orbit splittings at the band edges", "method": {"name": "r²SCAN with spin–orbit coupling", "program": "dft", "known_error": "In our tests on 11 semiconductors with no atom heavier than tellurium, r²SCAN's split-off energies were typically 5% under the measured ones (in Carrier and Wei, arXiv:cond-mat/0403409), while its gaps are usually too narrow, and its spin splittings have had only one test against measurement (Sakano et al., arXiv:1205.3005)."}, "notes": ["The bands, and so the gap, were made self-consistent with spin–orbit coupling, with no atom moved.", "The crystal has an inversion, which with time reversal keeps every level twofold, so no band's spins are split.", "Coordinates of k are in the reciprocal axes of the conventional cell.", "The remaining notes are on the crystal's structure and ground state.", "In our tests on compounds of Rh, Ir, Pd, Pt or Au with oxygen or a halogen, the gap in r²SCAN+rVV10 was typically 30 to 50% narrower than HSE06's, which may itself be too wide."], "structure": {"cell": {"a": 7.268, "b": 17.49, "c": 6.201, "beta": 109.32}, "sites": [["K", "4e", 0, 0.1903, 0.25], ["Rh", "4e", 0, 0.4449, 0.25], ["Br", "8f", 0.2035, 0.4534, 0.6574], ["Br", "8f", 0.2211, 0.3442, 0.1904]], "relaxed_in": "r²SCAN+rVV10", "starting_structure": "a calculated one from the Alexandria database"}, "values": {"r²SCAN_gap_without_the_coupling_eV": 1.78, "r²SCAN_gap_with_the_coupling_eV": 1.71, "valence_top_at": "near k = (0.43, 0.99, −0.08)", "conduction_bottom_at": "zone-boundary point k = (0.5, 0.5, −0.5)", "valence_spin_splitting_meV": 0, "valence_spin_splitting_coefficient_α_eV_Å": 0, "conduction_spin_splitting_meV": 0, "conduction_spin_splitting_coefficient_α_eV_Å": 0}, "ground_state": {"method": "r²SCAN+rVV10", "program": "dft", "energy_above_hull_meV_per_atom": 59, "magnetic_order": "none"}, "notes_on_the_results": {"notes": ["Without the coupling, neither edge is a threefold level that lies clear of the other bands, so no split-off energy is given."]}, "run_times": {"this_property": ["r²SCAN single point, 2 runs (12 atoms): 16 s (24 k-points) and 28 s (120 k-points) on 4 vCPUs (Intel Xeon).", "r²SCAN single point with band energies, 2 runs (12 atoms, 24 k-points): 10 s (bands at 54 k-points) and 16 s (bands at 83 k-points) on 16 vCPUs (Intel Xeon).", "r²SCAN+SOC single point with band energies (12 atoms, 24 k-points, with a search for the band edges over many further k-points): 19 s on 16 vCPUs (Intel Xeon).", "Together these used 15 vCPU-minutes."]}}